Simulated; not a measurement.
{"formula": "MgMnAs", "space_group": "P4/nmm", "property": "magnetic ground state among collinear orders", "method": {"name": "r²SCAN", "program": "dft", "known_error": "On metals of V to Ni other than oxides and halides in our tests, it told rightly whether a magnet has a net moment or is an antiferromagnet in 82 of 96, made strong magnets' net moments 14% too large on average, and gave moments to 13 of 22 that have no magnetic order. Its competing phases and elements may have used any of our builds. Put on one zero, their energies agreed within 0.13 meV per atom in nine of ten, but about one magnetic run in fifty ended in another state."}, "notes": ["The moments are spins alone, and a site's is that within a sphere whose radius is about 0.4 of its atom's shortest bond.", "Plain r²SCAN's moments in the antiferromagnetic metals that we tested were about right where the measured ones are large, but 1 to 2 μB too high where those are about 2 μB or less. Plain r²SCAN also gives moments, small or large, to many metals that have no magnetic order.", "r²SCAN's large moments on Mn made several metals' volumes over 5% too large in our tests."], "caution": "Some of these results are doubtful; see the notes after them.", "values": {"magnetic_order": "antiferromagnetic", "kind_of_order_is_decided_in_this_method": true, "net_moment_μB_per_formula_unit": 0.0, "site_moments_μB": {"Mn": [3.52, -3.52]}, "list_of_orders": [{"order": "spins opposed in none of the Mn–Mn pairs at 2.84 Å and all at 6.55 Å", "energy_meV_per_magnetic_atom": -7.5}, {"order": "spins opposed in none of the Mn–Mn pairs at 2.84 Å and half at 6.55 Å", "energy_meV_per_magnetic_atom": -6.4}, {"order": "parallel spins", "energy_meV_per_magnetic_atom": 0}, {"order": "spins opposed in 1/4 of the Mn–Mn pairs at 2.84 Å and all at 6.55 Å", "energy_meV_per_magnetic_atom": 21}, {"order": "the ground state's order (spins opposed in half of the Mn–Mn pairs at 2.84 Å and all at 6.55 Å)", "energy_meV_per_magnetic_atom": 33}, {"order": "spins opposed in all of the Mn–Mn pairs at 2.84 Å and none at 6.55 Å", "energy_meV_per_magnetic_atom": 133}]}, "structure": {"origin_choice": 2, "cell": {"a": 3.988, "c": 6.525}, "sites": [["Mg", "2c", 0.25, 0.25, 0.3318], ["Mn", "2a", 0.75, 0.25, 0], ["As", "2c", 0.25, 0.25, 0.7429]], "relaxed_in": "r²SCAN", "starting_structure": "a calculated one from the Alexandria database"}, "ground_state": {"method": "r²SCAN", "program": "dft", "energy_above_hull_meV_per_atom": 72}, "notes_on_the_results": {"notes": ["By their coarse meshes of k-points, the list's energies can be several meV off.", "Spins are opposed in half of the Mn–Mn pairs at 2.82 Å and in half at 3.99 Å. The spins form (101) layers 1.7 Å apart, two up and two down.", "This is the lowest state found from ten collinear starts. The list's distances and energies, per Mn, are from rougher runs with fewer k-points, on the structure relaxed from parallel spins. With the two compared states relaxed and with the full k-points, this state lies 10.2 meV per Mn below parallel spins. The order that is lowest in the list ends 4.0 meV per Mn above this one. The list leaves out further states, from +43 up.", "In its magnetic order, a distortion strains the crystal by up to 2.6% and shifts atoms by up to 0.07 Å, which is averaged out in the structure that is given."]}}